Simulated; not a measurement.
{"material": "amorphous SiO₂/largely crystalline HfO₂ with an oxide layer of Nd", "family": "dipole layers between amorphous silica and largely crystalline hafnia", "design": {"dopant": "Nd", "codopant": null, "share": 50}, "added_cations_1e14_per_cm2": {"Nd": 7.26}, "method": "Learned potentials made this structure. NEP89 quenched the two films, and PET-MAD relaxed them, and then, with every mass set to 25 u, melted the middle of the stack at 5000 K, held it at 3200 K for 4.5 ps, cooled it to 1400 K in 9 ps and then to 100 K, and relaxed it. r²SCAN in our DFT code at 500 eV (PAW, Γ point, dipole correction) then relaxed it for up to 12 steps, towards 0.12 eV/Å. Atoms tagged 0 stayed where the potentials put them, and those tagged 2 moved as one body. The undoped stacks' and crystalline oxides' values were calculated beforehand in our DFT code, with the same PAW files. A threshold shift is the vacuum step of a blank, which is the same stack with a layer of HfO₂, less this stack's. The learned potential is poor for open 4f shells, so it melted La in place of Nd, and only the DFT relaxation tells the two apart. There Nd is trivalent, with its 4f electrons held in the core, so their levels are left out of the gap.", "check_against_measurements": "This method missed its check: for six elements, differences between mean shifts were 0.32 V off, where 0.25 was allowed and predicting no change gives 0.44. That supports a large change's direction, and not its size. The other quantities are unchecked. No measured shift was compared for Nd.", "limits": "There is no silicon channel, gate metal or fixed charge, and the layer was put at the interface by hand. The potentials have no explicit long-range electrostatics. PET-MAD's energies favour large dipoles more than r²SCAN's do, so it probably exaggerates differences between layers. The slab's free faces can set its gap. The melt's height is fixed by an assumed volume for each oxide, which the added thickness mostly repeats.", "note": "This is one small glass. Its step scatters from glass to glass by 0.6 to 1.2 V, depending on the layer, so only the mean of many is a prediction. A state's shares are as our DFT code divides it among the atoms, and another division would give other shares.", "caution": "Some of these results are doubtful; see the notes after them.", "zero_of_the_shifts": "The blank only adds HfO₂ to HfO₂, which should shift nothing, yet its vacuum step lies 0.26 ± 0.05 V from that of the stack with no layer, for an unknown cause. So the zero of these shifts is unsure by about that much, and those from the blank were mostly more negative than the measured ones.", "threshold_shift_of_all_cells_V": {"mean": -0.508, "standard_error": 0.069, "cells": 127, "mean_from_the_stack_with_no_layer": -0.242}, "r2SCAN": {"vacuum_step_hafnia_less_silica_eV": -1.167, "slab_gap_eV": 4.095, "highest_filled_state_shares": {"O": 0.93, "Si": 0.0, "Hf": 0.03, "Nd": 0.04}, "lowest_empty_state_shares": {"O": 0.41, "Si": 0.0, "Hf": 0.58, "Nd": 0.01}, "threshold_shift_V": -0.255, "largest_force_left_eV_per_angstrom": 0.109, "dopants": {"Nd": {"effective_coordination_number": 5.49, "oxygen_bond_angstrom": 2.396, "share_of_its_oxygens_on_Si": 0.24, "share_of_its_oxygens_on_Hf": 0.76}}, "Si_O_Si_bridges": 44, "oxygens_on_one_Si": 8, "O_O_bonds": 0}, "structure_from_the_learned_potentials": {"cell_angstrom": [10.5, 10.5, 30.0], "elements": "O O Si O O O O O O Si Si O Si Si Si O O O Si O O O Si O O O Si Si O O Si O O O Si O Si O O Si O O O O O Si O Si O Si Si O O Si Si Si O O O O O Si O O O O Si Si O O O O Hf Hf O Hf O O Hf O Hf O O Hf Hf O Hf O Hf O O O O O O Hf O O O O O Hf O Hf O O Hf Hf O O Hf O O O O O O O O O Hf O O O O Hf O O Hf Hf Hf O O Hf O Hf Hf O O O O O Hf O O Nd Nd O O O Nd O Nd Nd O Nd O Nd Nd O O O O O", "tags": "10000100011111010100010000011110100100011101110110011100100100010010101011121212111122212122221111112211112121212221212212112212111122222222112211111111111111111111", "positions_angstrom": [[5.247, 4.13, 10.439], [2.27, 1.735, 8.678], [4.449, 5.534, 6.48], [8.019, 7.15, 5.488], [8.524, 3.012, 6.712], [1.099, 4.211, 10.466], [5.318, 6.712, 5.74], [0.569, 9.319, 8.928], [6.514, 10.289, 7.978], [2.834, 0.795, 9.894], [6.895, 6.678, 13.361], [5.786, 8.443, 9.948], [0.362, 0.739, 11.76], [9.526, 5.428, 12.249], [6.81, 8.898, 8.796], [7.205, 0.601, 13.91], [5.598, 1.404, 6.115], [8.323, 9.048, 9.42], [6.651, 0.181, 6.38], [6.735, 7.722, 7.686], [9.37, 0.597, 8.132], [3.317, 6.322, 13.224], [8.494, 4.187, 7.825], [1.124, 5.967, 8.603], [9.398, 8.479, 7.179], [2.342, 7.92, 7.457], [1.857, 1.486, 7.09], [10.185, 3.383, 10.358], [3.944, 1.729, 10.648], [2.672, 6.237, 16.633], [5.942, 0.795, 12.935], [7.057, 4.287, 8.525], [0.62, 1.29, 13.296], [2.818, 5.676, 6.386], [5.484, 4.293, 8.87], [1.862, 0.39, 11.15], [4.62, 2.615, 6.613], [8.17, 0.663, 5.943], [8.886, 5.684, 7.409], [5.451, 8.787, 11.485], [7.645, 7.273, 14.65], [3.888, 8.556, 11.843], [1.88, 10.378, 6.858], [5.797, 5.492, 13.412], [10.315, 1.831, 10.692], [1.113, 5.834, 10.218], [4.791, 5.529, 8.076], [4.23, 5.011, 13.501], [6.304, 7.943, 12.542], [1.972, 9.331, 8.092], [1.638, 6.504, 7.137], [9.269, 3.96, 11.598], [9.871, 10.0, 11.903], [2.725, 7.477, 12.256], [9.27, 1.555, 6.808], [6.573, 7.714, 6.066], [10.274, 6.327, 11.05], [0.367, 1.914, 6.531], [4.869, 4.063, 5.881], [5.9, 2.294, 12.29], [4.868, 2.918, 8.214], [9.285, 6.987, 6.526], [3.149, 9.836, 9.084], [4.652, 0.447, 13.874], [9.59, 3.572, 8.853], [6.321, 9.27, 5.593], [4.696, 2.954, 11.421], [9.541, 9.507, 8.435], [10.285, 5.605, 13.655], [3.066, 2.214, 6.293], [2.3, 6.708, 10.872], [0.346, 6.641, 6.135], [5.012, 7.103, 20.357], [8.449, 4.797, 20.336], [10.025, 0.624, 20.72], [3.138, 0.747, 22.975], [6.741, 0.584, 20.813], [8.387, 9.838, 22.496], [4.96, 10.263, 20.069], [6.636, 7.433, 24.509], [7.293, 3.618, 17.334], [8.104, 6.208, 12.353], [10.146, 5.923, 20.887], [4.55, 5.493, 16.612], [10.137, 5.994, 22.986], [3.133, 4.62, 24.46], [8.391, 3.33, 24.082], [5.299, 9.639, 18.092], [4.889, 8.581, 24.08], [4.645, 1.523, 19.094], [1.389, 7.11, 22.694], [4.886, 1.865, 22.689], [4.888, 7.112, 22.691], [3.135, 9.871, 24.443], [8.747, 9.106, 18.463], [10.38, 9.462, 16.908], [9.813, 0.939, 17.064], [5.07, 7.48, 16.189], [10.0, 7.407, 16.925], [1.048, 8.911, 18.673], [10.136, 7.432, 24.509], [3.138, 5.994, 22.986], [3.082, 0.428, 20.903], [1.48, 4.831, 20.312], [4.709, 3.678, 17.649], [2.702, 3.45, 19.64], [6.636, 5.997, 22.983], [3.168, 2.244, 17.881], [10.141, 2.18, 24.503], [9.264, 3.658, 17.007], [8.388, 8.584, 24.081], [6.664, 5.256, 16.504], [8.392, 4.589, 22.503], [1.392, 1.864, 22.684], [1.383, 9.836, 22.496], [7.111, 2.001, 16.276], [6.64, 9.876, 24.452], [3.706, 8.57, 19.973], [4.893, 9.837, 22.497], [10.142, 4.622, 24.46], [1.241, 10.154, 20.314], [3.137, 2.177, 24.509], [4.958, 6.333, 18.588], [8.455, 6.145, 18.864], [4.883, 4.586, 22.504], [4.887, 3.33, 24.084], [7.281, 3.468, 19.33], [6.638, 4.623, 24.454], [0.054, 2.415, 18.222], [8.29, 9.683, 20.397], [10.128, 7.321, 19.154], [3.267, 5.85, 20.88], [8.386, 7.113, 22.692], [10.139, 0.745, 22.976], [6.637, 2.183, 24.505], [1.388, 8.58, 24.081], [6.637, 0.747, 22.977], [3.14, 7.43, 24.512], [10.137, 9.874, 24.451], [8.389, 1.864, 22.689], [1.098, 5.992, 18.752], [10.188, 3.608, 19.827], [1.39, 3.329, 24.082], [1.388, 4.585, 22.501], [6.564, 5.675, 20.899], [9.686, 8.289, 13.319], [9.072, 1.504, 14.843], [1.664, 9.358, 16.01], [10.019, 8.586, 20.708], [3.995, 4.468, 14.976], [2.426, 10.494, 14.178], [1.544, 1.092, 18.759], [7.225, 7.449, 17.06], [3.25, 8.32, 17.577], [6.501, 8.534, 20.336], [5.634, 0.323, 16.14], [3.809, 3.814, 12.47], [0.656, 5.432, 16.208], [4.969, 3.629, 20.235], [5.894, 10.321, 11.646], [1.626, 8.339, 13.067], [9.467, 9.726, 15.11], [1.462, 3.268, 17.135], [3.489, 1.02, 16.334]]}, "structure_after_r2SCAN": {"cell_angstrom": [10.5, 10.5, 30.0], "elements": "O O Si O O O O O O Si Si O Si Si Si O O O Si O O O Si O O O Si Si O O Si O O O Si O Si O O Si O O O O O Si O Si O Si Si O O Si Si Si O O O O O Si O O O O Si Si O O O O Hf Hf O Hf O O Hf O Hf O O Hf Hf O Hf O Hf O O O O O O Hf O O O O O Hf O Hf O O Hf Hf O O Hf O O O O O O O O O Hf O O O O Hf O O Hf Hf Hf O O Hf O Hf Hf O O O O O Hf O O Nd Nd O O O Nd O Nd Nd O Nd O Nd Nd O O O O O", "tags": "10000100011111010100010000011110100100011101110110011100100100010010101011121212111122212122221111112211112121212221212212112212111122222222112211111111111111111111", "positions_angstrom": [[5.275, 4.133, 10.434], [2.27, 1.735, 8.678], [4.449, 5.534, 6.48], [8.019, 7.15, 5.488], [8.524, 3.012, 6.712], [1.136, 4.195, 10.44], [5.318, 6.712, 5.74], [0.569, 9.319, 8.928], [6.514, 10.289, 7.978], [2.864, 0.786, 9.875], [6.88, 6.61, 13.3], [5.727, 8.407, 9.87], [0.374, 0.716, 11.688], [9.54, 5.372, 12.214], [6.81, 8.898, 8.796], [7.262, 0.538, 13.832], [5.598, 1.404, 6.115], [8.319, 9.041, 9.416], [6.651, 0.181, 6.38], [6.735, 7.722, 7.686], [9.37, 0.597, 8.132], [3.379, 6.268, 13.036], [8.494, 4.187, 7.825], [1.124, 5.967, 8.603], [9.398, 8.479, 7.179], [2.342, 7.92, 7.457], [1.857, 1.486, 7.09], [10.227, 3.352, 10.33], [4.043, 1.661, 10.571], [2.788, 6.316, 16.448], [6.044, 0.732, 12.807], [7.057, 4.287, 8.525], [0.607, 1.318, 13.205], [2.818, 5.676, 6.386], [5.484, 4.293, 8.87], [1.922, 0.41, 11.166], [4.62, 2.615, 6.613], [8.17, 0.663, 5.943], [8.886, 5.684, 7.409], [5.432, 8.731, 11.416], [7.683, 7.347, 14.486], [3.856, 8.623, 11.794], [1.88, 10.378, 6.858], [5.813, 5.377, 13.405], [10.366, 1.792, 10.591], [1.121, 5.819, 10.202], [4.791, 5.529, 8.076], [4.225, 4.931, 13.376], [6.199, 7.754, 12.399], [1.972, 9.331, 8.092], [1.638, 6.504, 7.137], [9.33, 3.888, 11.599], [9.923, 9.954, 11.775], [2.741, 7.479, 12.179], [9.27, 1.555, 6.808], [6.573, 7.714, 6.066], [10.266, 6.288, 11.014], [0.367, 1.914, 6.531], [4.869, 4.063, 5.881], [6.026, 2.23, 12.151], [4.868, 2.918, 8.214], [9.285, 6.987, 6.526], [3.149, 9.836, 9.084], [4.725, 0.424, 13.696], [9.59, 3.572, 8.853], [6.321, 9.27, 5.593], [4.777, 2.886, 11.352], [9.541, 9.507, 8.435], [10.337, 5.592, 13.588], [3.066, 2.214, 6.293], [2.296, 6.743, 10.787], [0.346, 6.641, 6.135], [5.112, 7.091, 19.962], [8.544, 4.725, 19.947], [10.15, 0.536, 20.283], [3.246, 0.687, 22.548], [6.86, 0.552, 20.396], [8.495, 9.779, 22.069], [5.123, 10.231, 19.622], [6.744, 7.374, 24.082], [7.594, 3.805, 16.973], [8.104, 6.11, 12.313], [10.237, 5.853, 20.472], [4.622, 5.529, 16.31], [10.245, 5.934, 22.559], [3.241, 4.56, 24.033], [8.499, 3.27, 23.655], [5.593, 9.555, 17.63], [4.997, 8.522, 23.653], [4.823, 1.442, 18.583], [1.497, 7.051, 22.267], [4.994, 1.805, 22.262], [4.996, 7.053, 22.264], [3.243, 9.811, 24.016], [8.848, 8.976, 18.058], [10.513, 9.388, 16.588], [9.82, 0.851, 16.841], [5.087, 7.475, 15.746], [10.18, 7.35, 16.527], [1.194, 8.784, 18.336], [10.244, 7.373, 24.082], [3.246, 5.934, 22.559], [3.23, 0.392, 20.472], [1.597, 4.741, 19.921], [4.662, 3.796, 17.473], [2.809, 3.297, 19.419], [6.745, 5.937, 22.556], [3.239, 2.28, 17.547], [10.249, 2.12, 24.076], [9.516, 3.614, 16.509], [8.496, 8.524, 23.654], [6.726, 5.308, 16.143], [8.5, 4.529, 22.076], [1.5, 1.804, 22.257], [1.491, 9.776, 22.069], [7.201, 2.221, 15.964], [6.748, 9.816, 24.025], [3.839, 8.572, 19.506], [5.001, 9.777, 22.07], [10.25, 4.563, 24.033], [1.406, 10.089, 19.895], [3.246, 2.117, 24.082], [5.205, 6.462, 18.158], [8.546, 5.98, 18.382], [4.991, 4.527, 22.076], [4.995, 3.27, 23.657], [7.383, 3.411, 18.931], [6.746, 4.563, 24.027], [0.146, 2.337, 17.898], [8.438, 9.625, 19.977], [10.213, 7.212, 18.726], [3.368, 5.817, 20.429], [8.494, 7.053, 22.265], [10.247, 0.685, 22.549], [6.745, 2.123, 24.078], [1.496, 8.52, 23.654], [6.745, 0.688, 22.55], [3.248, 7.371, 24.085], [10.245, 9.814, 24.024], [8.497, 1.804, 22.262], [1.104, 5.798, 18.332], [10.258, 3.513, 19.477], [1.498, 3.269, 23.655], [1.496, 4.525, 22.074], [6.653, 5.613, 20.47], [9.712, 8.21, 13.165], [9.149, 1.456, 14.695], [1.821, 9.417, 15.751], [10.059, 8.463, 20.308], [3.837, 4.403, 14.827], [2.494, 10.52, 13.93], [1.646, 1.024, 18.373], [7.154, 7.526, 16.835], [3.419, 8.373, 17.141], [6.622, 8.486, 19.943], [5.694, 0.576, 15.917], [3.838, 3.686, 12.392], [0.831, 5.372, 15.908], [5.115, 3.552, 19.828], [6.036, 10.213, 11.559], [1.622, 8.289, 13.004], [9.646, 9.705, 14.818], [1.561, 3.243, 16.856], [3.509, 1.085, 15.981]]}, "notes_on_the_results": {"known_limit": "Where our DFT code holds a lanthanide's 4f shell in the core, it uses pslibrary's PAW files with an added f projector. That projector was set by agreement with VASP, so a repeat in VASP isn't wholly independent. "}, "run_times": ["melt and quench of 2 cells with the learned potential PET-MAD, 64 runs (164 atoms): 2,869 to 5,592 s each on 4 vCPUs (AMD EPYC, Intel Xeon).", "r²SCAN relaxation in our DFT code, 127 runs (164 atoms): 146 to 1,504 s each on 16 vCPUs (AMD EPYC, Intel Xeon).", "HSE06 single point in our DFT code, 4 runs (164 atoms): 504 to 680 s each on 16 vCPUs (AMD EPYC, Intel Xeon)."]}